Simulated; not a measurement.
{"formula": "Hg2O(NO3)", "space_group": "P2_1/c", "property": "effective masses", "method": {"name": "r²SCAN+rVV10 without spin–orbit coupling or phonons, as the bare bands' conductivity masses, averaged over each edge's carriers at 300 K", "program": "The DFT code and BoltzTraP2 26.3.1", "known_error": "In our tests against HSE06 with spin–orbit coupling, r²SCAN's mean masses were 8% off for the electrons of 12 semiconductors and 13% off for the holes of nine, which were mostly too light."}, "notes": ["A carrier's mass is the harmonic mean over directions.", "The distance to the next band is the least at one k-point, among the states within 0.1 eV of the edge.", "Spin–orbit coupling on its heavy atoms can change the masses markedly.", "Coordinates of k are in the reciprocal axes of the conventional cell.", "The remaining notes are on the crystal's structure and ground state.", "The gap in r²SCAN+rVV10 is typically 20 to 30% too narrow, by our tests."], "values": {"electron_mass_mₑ": 0.77, "electron_masses_by_direction_mₑ": {"at 13° from [10−1]": 0.48, "at 26° from [101]": 0.98, "along b": 1.2}, "electron_mass_within_layers_mₑ": 0.7, "electron_density_of_states_mass_mₑ": 0.83, "effective_density_of_conduction_states_at_300_K_per_cm3": 1.9e+19, "conduction_bottom_at": "zone-boundary point k = (0.5, 0, 0)", "distance_to_the_next_conduction_band_eV": 0.84, "hole_mass_mₑ": 1.2, "hole_masses_by_direction_mₑ": {"at 28° from [10−1]": 0.61, "at 11° from [101]": 1.6, "along b": 3.5}, "hole_mass_within_layers_mₑ": 1.1, "hole_density_of_states_mass_mₑ": 1.4, "effective_density_of_valence_states_at_300_K_per_cm3": 4.3e+19, "valence_top_at": "zone-boundary point k = (0.5, 0, 0)", "distance_to_the_next_valence_band_eV": 0.25}, "structure": {"cell": {"a": 5.532, "b": 6.649, "c": 11.378, "beta": 101.06}, "sites": [["Hg", "4e", 0.0029, 0.1846, 0.2605], ["Hg", "4e", 0.3249, 0.5179, 0.5564], ["N", "4e", 0.4476, 0.0263, 0.6363], ["O", "4e", 0.0153, 0.5539, 0.6453], ["O", "4e", 0.2396, 0.1041, 0.6024], ["O", "4e", 0.3658, 0.5946, 0.8953], ["O", "4e", 0.4673, 0.6265, 0.2047]], "relaxed_in": "r²SCAN+rVV10", "starting_structure": "a calculated one from the Materials Project"}, "ground_state": {"method": "r²SCAN+rVV10", "program": "dft", "energy_above_hull_meV_per_atom": 0, "magnetic_order": "none"}, "run_times": {"this_property": ["r²SCAN+rVV10 single point with band energies, 5 runs (28 atoms, 24 k-points): from 15 s (bands at 45 k-points) to 35 s (bands at 320 k-points) on 16 vCPUs (AMD EPYC), summing to 2.2 min.", "BoltzTraP2, band interpolation and Boltzmann transport (28 atoms, 4 bands, 515 irreducible k-points): 4 s on 4 vCPUs (Intel Xeon).", "Together these used 36 vCPU-minutes."]}}